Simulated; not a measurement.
{"formula": "La3Ag2In4", "space_group": "C2/m", "property": "plasma frequency and Fermi velocity", "method": {"name": "r²SCAN", "program": "The DFT code and BoltzTraP2 26.3.1", "known_error": "In our tests on 28 metals, its plasma frequencies missed the measured ones by 13% in the median and were mostly too high, most of all in the magnets Fe and FeSn, at 1.7 and 2.6 times the measured."}, "notes": ["BoltzTraP2 interpolated the bands from 614 irreducible k-points. The sums over the Fermi surface are at 300 K, without spin–orbit coupling. The plasma frequency is Drude's, unscreened. All electrons are taken to have one mean free path λ, which isn't calculated. Correlations that make electrons heavier are left out.", "These are the figures of the magnetic order that is given, and can change much with that order."], "caution": "The crystal's structure or ground state is in some doubt; see the notes after the results.", "structure": {"cell": {"a": 11.604, "b": 4.928, "c": 9.397, "beta": 114.39}, "sites": [["La", "2a", 0, 0, 0], ["La", "4i", 0.3257, 0, 0.3481], ["Ag", "4i", 0.4002, 0, 0.7304], ["In", "4i", 0.0298, 0, 0.3626], ["In", "4i", 0.2585, 0, 0.917]], "relaxed_in": "r²SCAN", "starting_structure": "a calculated one from the Alexandria database"}, "values": {"plasma_frequency_eV": 2.22, "rms_fermi_velocity_1e5_m_per_s": 3.11, "resistivity_times_mean_free_path_1e-16_ohm_m2": 33.5, "lowest_plasma_frequency_eV": 2.09, "highest_plasma_frequency_eV": 2.43, "resistivity_times_mean_free_path_along_best_axis_1e-16_ohm_m2": 26.5, "resistivity_times_mean_free_path_along_worst_axis_1e-16_ohm_m2": 40.9, "spin_polarisation_of_current_percent": 31}, "ground_state": {"method": "r²SCAN", "program": "dft", "energy_above_hull_meV_per_atom": 6, "magnetic_order": "ferromagnetic"}, "notes_on_the_results": {"notes": ["The plasma frequency is 2.43 eV at 11° from the normal to the bc plane, 2.12 at 11° from c and 2.09 along b, with a root mean square of 2.22.", "The resistivity times λ is 26.5 × 10⁻¹⁶ Ω m² at 14° from the normal to the bc plane, 36.6 at 14° from c and 40.9 along b, with a harmonic mean of 33.5.", "The mean plasma frequency is 1.80 eV for the majority spin and 1.30 eV for the minority spin, which add in squares. In these sums the two spins have 0.39 and 0.14 states per eV and atom, with root-mean-square velocities of 2.92 and 3.58 × 10⁵ m/s. With one relaxation time, the current's spin polarisation is 31%, in favour of the majority spin.", "The remaining notes are on the crystal's structure and ground state.", "DFT often gives a metal weak moments that the real one lacks, so this one's may not be real."]}, "run_times": {"this_property": ["r²SCAN single point with band energies, 5 runs (9 atoms, 400 k-points, spin-polarised): from 39 s (bands at 85 k-points) to 78 s (bands at 614 k-points) on 16 vCPUs (AMD EPYC), summing to 4.7 min.", "BoltzTraP2, band interpolation and Boltzmann transport, 3 runs (9 atoms, 13 bands): from 4 s (85 irreducible k-points) to 4 s (614 irreducible k-points) on 4 vCPUs (Intel Xeon), summing to 12 s.", "Together these used 75 vCPU-minutes."]}}